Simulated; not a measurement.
{"formula": "Sr2Pd6AuGe", "space_group": "C2/m", "property": "orbital make-up of the electronic states", "method": {"name": "r²SCAN, with Löwdin's projections of the states", "program": "our DFT code", "known_error": "In our tests on 61 crystals, our DFT code and VASP agreed within 0.05 eV on a centre and 1 point on a share nine times in ten, but another choice of orbitals often changes a share by 10 to 60% of itself, and typically moves a centre by 0.1 eV, or by 0.3 for an early metal's d and 0.7 for a metal's p."}, "notes": ["Our DFT code projects the states on free atoms' orbitals, made orthogonal by Löwdin's method, and our own script averages over energy, so counts and shares are approximate.", "A shell's centre is the mean energy of the middle 80% of its filled states, over all its element's atoms, and its marks are the means around their 10% and 90% points. Its count includes its share of the bonds, so a formally empty shell has one too.", "Energies are from the Fermi level, and states are counted down to −12 eV, or −17 for Ge 4s and Ge 4p. A shell may have gaps between its marks, so its centre is a mean and needn't be a level. Weight in a distant band can pull a mark far out, and the centre too.", "Densities of states are of both spins, and are converged to about 5%, except beside narrow peaks and in dips. Those at the Fermi level are averaged over about 0.1 eV, so beside a steep edge they take in its tail.", "The rest of the states lies in shells that aren't named, such as most elements' outer s, or in no orbital, as between the atoms. Most metals' empty p shells aren't projected on, so their neighbours' counts and shares take in part of that weight.", "The empty d shell of Sr is projected on for the shares, and not for the counts.", "The d shell of Sr is wide enough to take in part of the neighbours' states, so its weight at the Fermi level can be too high.", "These states are calculated without spin–orbit coupling, which would split Au 5d."], "structure": {"cell": {"a": 11.967, "b": 5.454, "c": 8.685, "beta": 132.12}, "sites": [["Sr", "4i", 0.2669, 0, 0.7993], ["Pd", "4i", 0.2515, 0, 0.4104], ["Pd", "8j", -0.0005, 0.2468, 0.73], ["Au", "2a", 0, 0, 0], ["Ge", "2d", 0, 0.5, 0.5]], "relaxed_in": "r²SCAN", "starting_structure": "a calculated one from the Alexandria database"}, "values": {"filled_shells": {"Pd 4d": {"electrons_per_atom": 9.5, "centre_eV": -2.6, "lower_mark_eV": -4.4, "upper_mark_eV": -1.2}, "Au 5d": {"electrons_per_atom": 9.7, "centre_eV": -4.36, "lower_mark_eV": -5.4, "upper_mark_eV": -2.2}, "Ge 4s": {"electrons_per_atom": 1.5, "centre_eV": -9.22, "lower_mark_eV": -9.8, "upper_mark_eV": -3.1}, "Ge 4p": {"electrons_per_atom": 2.8, "centre_eV": -3.56, "lower_mark_eV": -5.5, "upper_mark_eV": -0.8}}, "states_at_the_fermi_level_per_eV_per_atom": 0.35, "mean_states_per_eV_per_atom_in_ranges_from_the_fermi_level": {"−1.5 to 0 eV": 0.8, "−0.3 to 0 eV": 0.32, "0 to 0.3 eV": 0.36, "0 to 1.5 eV": 0.35}, "shares_at_the_fermi_level_percent": {"Pd 4d": 36, "Ge 4p": 16, "Sr 4d": 11, "Au 5d": 2, "Ge 4s": 2, "the rest": 34}, "states_at_the_fermi_level_per_eV_per_atom_of_its_element": {"Sr 4d": 0.19, "Pd 4d": 0.21, "Au 5d": 0.069, "Ge 4s": 0.062, "Ge 4p": 0.55}}, "ground_state": {"method": "r²SCAN", "program": "our DFT code", "energy_above_hull_meV_per_atom": 73, "magnetic_order": "none"}, "notes_on_the_results": {"notes": ["Within 1.5 eV of the Fermi level the density of states, per eV and atom and averaged over about 0.1 eV, is highest (2.20) at the lower end of that range. Within 1.5 eV of the Fermi level it is lowest (0.28) at +0.40 eV."]}, "run_times": {"this_property": ["Our DFT code, r²SCAN single point with density of states, 2 runs (10 atoms, 8×8×8 k-mesh, 14×14×14 k-mesh for the density of states): 2.1 to 2.3 min each on 16 vCPUs (Intel Xeon).", "Of these, the runs added for the analysis of the shells (methods run: r²SCAN) used 37 vCPU-minutes.", "Of these, the runs added for the analysis of the Fermi level (methods run: r²SCAN) used 34 vCPU-minutes.", "A calculation may also rest on runs that weren't added for it."]}}